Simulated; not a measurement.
{"material": "amorphous Fe₅₃P₂₀Cr₁₈Zr₉", "family": "amorphous magnetic alloys rich in chromium", "design": {"base": "Fe", "second": "Zr", "second_percent": 9, "third": "P", "third_percent": 20, "fourth": "Cr", "fourth_percent": 18}, "nominal_atomic_percent": {"Cr": 18.0, "Fe": 53.0, "P": 20.0, "Zr": 9.0}, "method": "One cell of this glass, which learned potentials quenched from the melt and DFT then relaxed. One cell's values scatter about the glass's. So fast a quench leaves more disorder than a real glass has, and the composition may really crystallise or unmix. VASP then calculated the cells in r²SCAN at one k-point, with collinear spin from a ferromagnetic start. A learned potential proposes how the ions follow a strain, and directions in which it slides are pinned. That can leave one cell's modulus a fifth too high. The moduli are Voigt's averages, an upper bound. Neighbours are counted within the mean of their solid-angle shells, and their means are over the atoms. The mean bond length averages each kind of bond's median. The formation energy is from the elements' crystals and molecules, with no correction.", "check_against_measurements": {"summary": "No magnetisation of this sort of alloy was compared with measurement. The spins were held collinear, and each calculation started from a ferromagnet. No other arrangement was tried, so this may not be even the calculation's own lowest state. A real alloy of this sort may be non-collinear, a spin glass or not ferromagnetic at all, so its magnetisation may be far lower, and its density and stiffness may differ with that. Two iron alloys with only 5% Cr came out 0.31 and 0.35 T above their measured magnetisations, and two glasses with Cr and Mo about a quarter too soft.", "properties": {}}, "caution": "Some of these results are doubtful; see the notes after them.", "atoms_in_the_cell": {"Cr": 18, "Fe": 53, "P": 20, "Zr": 9}, "density_g_per_cm3": 6.662, "youngs_modulus_gpa": 125.779, "mean_coordination": 11.7, "mean_bond_length_angstrom": 2.642, "formation_energy_ev_per_atom": -0.155, "bulk_modulus_gpa": 107.282, "shear_modulus_gpa": 48.206, "failures": ["The run was lost."], "structure_from_the_learned_potential": {"cubic_cell_side_angstrom": 10.98, "positions_angstrom": {"Cr": [[6.902, 7.328, 1.659], [6.661, 10.843, 9.797], [0.775, 6.286, 1.566], [10.578, 7.572, 8.013], [8.91, 3.164, 4.713], [8.364, 8.436, 10.676], [3.977, 4.302, 2.796], [9.908, 4.426, 2.413], [9.247, 6.141, 9.506], [2.733, 5.725, 8.191], [4.099, 6.978, 9.836], [0.733, 0.56, 1.493], [3.733, 3.259, 0.402], [5.962, 2.297, 8.166], [1.361, 9.881, 10.689], [2.078, 5.125, 10.29], [7.669, 8.493, 8.459], [6.249, 2.892, 10.776]], "Fe": [[8.383, 1.88, 10.39], [3.062, 1.785, 2.405], [7.341, 7.156, 3.963], [9.155, 0.466, 1.233], [7.483, 4.975, 2.834], [5.018, 6.454, 3.264], [9.957, 6.879, 3.282], [9.344, 4.881, 7.077], [4.697, 7.732, 1.175], [0.317, 0.947, 7.372], [9.107, 7.135, 5.942], [8.135, 2.662, 2.063], [4.791, 0.923, 0.636], [10.509, 10.4, 3.681], [9.067, 6.449, 1.073], [10.009, 3.212, 8.989], [0.184, 1.095, 9.811], [7.35, 4.322, 8.847], [3.382, 8.268, 4.94], [5.808, 5.065, 0.937], [7.092, 8.871, 5.773], [3.973, 9.638, 10.324], [2.619, 7.161, 2.935], [10.45, 2.007, 3.071], [9.51, 10.236, 9.517], [10.296, 2.682, 0.719], [2.626, 0.9, 10.864], [6.938, 10.701, 7.413], [1.477, 1.037, 4.276], [2.163, 8.259, 8.917], [0.981, 5.346, 3.849], [0.671, 8.659, 2.15], [3.396, 5.703, 1.089], [6.276, 9.78, 1.318], [6.739, 6.405, 10.086], [3.565, 10.719, 4.837], [1.525, 3.96, 1.808], [2.336, 7.806, 0.351], [8.721, 8.837, 2.2], [0.42, 8.037, 4.972], [5.289, 0.545, 3.135], [4.796, 4.618, 9.621], [10.793, 4.894, 10.852], [5.551, 9.037, 3.589], [5.489, 6.348, 7.745], [5.492, 2.754, 2.174], [1.672, 9.728, 6.454], [8.7, 1.135, 8.234], [8.318, 4.336, 0.187], [2.488, 10.863, 8.617], [10.951, 7.647, 10.625], [0.536, 6.006, 6.359], [6.972, 1.676, 5.897]], "P": [[6.755, 2.865, 3.967], [1.66, 9.658, 4.006], [6.94, 0.955, 1.123], [0.491, 9.824, 8.485], [2.124, 3.349, 3.95], [2.111, 7.534, 6.732], [5.406, 7.315, 5.471], [1.404, 2.782, 10.894], [10.241, 9.629, 0.718], [8.275, 3.002, 7.132], [4.488, 0.757, 9.333], [7.773, 6.372, 7.675], [5.982, 8.558, 10.254], [9.861, 5.259, 4.872], [10.166, 1.191, 5.239], [9.034, 8.727, 4.381], [0.313, 5.13, 8.454], [4.591, 4.225, 7.347], [2.475, 0.945, 6.55], [5.723, 10.775, 5.444]], "Zr": [[9.538, 9.963, 6.621], [3.308, 9.953, 1.983], [2.733, 2.678, 8.566], [6.71, 4.9, 5.698], [7.927, 0.231, 3.73], [3.272, 5.536, 5.374], [0.549, 3.308, 6.089], [4.329, 2.365, 5.258], [4.529, 9.072, 7.536]]}}, "structure_relaxed_by_dft": {"cubic_cell_side_angstrom": 10.998, "positions_angstrom": {"Cr": [[7.019, 7.035, 1.532], [6.748, 10.856, 9.874], [0.899, 6.2, 1.595], [10.828, 7.702, 7.908], [8.866, 3.158, 4.723], [8.143, 8.378, 10.649], [4.068, 4.263, 2.822], [9.829, 4.544, 2.538], [9.121, 6.224, 9.621], [2.789, 5.863, 8.117], [4.063, 6.971, 9.902], [0.962, 0.762, 1.536], [3.706, 3.225, 0.372], [5.916, 2.341, 8.022], [1.158, 9.95, 10.811], [2.001, 5.112, 10.303], [7.538, 8.493, 8.318], [6.2, 2.753, 10.769]], "Fe": [[8.466, 1.932, 10.474], [3.271, 1.754, 2.554], [7.615, 6.996, 3.926], [9.395, 0.346, 1.153], [6.998, 4.77, 2.893], [5.065, 6.483, 3.263], [10.322, 7.053, 3.498], [9.466, 4.967, 7.113], [4.743, 7.752, 1.243], [0.218, 1.005, 7.468], [9.053, 7.23, 6.057], [8.16, 2.659, 2.032], [4.838, 0.766, 0.697], [10.643, 10.403, 3.74], [9.532, 6.831, 1.191], [10.006, 3.239, 8.984], [0.125, 1.13, 9.884], [7.535, 4.176, 9.059], [3.498, 8.351, 4.931], [5.69, 5.005, 0.838], [7.126, 8.865, 5.747], [3.955, 9.743, 10.329], [2.617, 7.284, 2.983], [10.405, 1.945, 3.071], [9.444, 10.436, 9.637], [10.269, 2.764, 0.74], [2.693, 0.906, 10.762], [6.795, 10.717, 7.448], [1.55, 1.06, 4.207], [2.186, 8.399, 8.936], [1.034, 5.327, 3.88], [0.59, 8.707, 2.167], [3.358, 5.759, 1.2], [6.238, 9.691, 1.334], [6.588, 6.316, 9.895], [3.567, 10.778, 4.91], [1.388, 3.783, 1.874], [2.355, 7.882, 0.405], [8.664, 8.826, 2.292], [0.325, 8.315, 5.206], [5.308, 0.491, 3.149], [4.883, 4.631, 9.516], [10.66, 4.9, 10.885], [5.581, 8.928, 3.563], [5.447, 6.317, 7.675], [5.636, 2.613, 2.16], [1.679, 9.904, 6.472], [8.582, 1.184, 8.275], [8.14, 4.587, 0.428], [2.476, 10.929, 8.592], [0.246, 7.436, 10.396], [0.541, 6.088, 6.098], [7.09, 1.564, 5.986]], "P": [[6.712, 2.748, 4.081], [1.753, 9.624, 4.033], [7.07, 0.814, 1.185], [0.41, 9.96, 8.529], [2.218, 3.393, 3.999], [2.135, 7.657, 6.722], [5.518, 7.248, 5.442], [1.378, 2.743, 10.895], [10.079, 9.164, 0.55], [8.336, 3.067, 7.129], [4.51, 1.003, 9.396], [7.725, 6.263, 7.706], [5.847, 8.525, 10.134], [9.743, 5.292, 4.867], [10.144, 1.211, 5.225], [9.05, 8.836, 4.456], [0.546, 4.868, 8.227], [4.494, 4.218, 7.255], [2.388, 1.138, 6.52], [5.758, 10.752, 5.405]], "Zr": [[9.467, 10.133, 6.669], [3.28, 10.006, 2.018], [2.582, 2.808, 8.476], [6.707, 4.836, 5.734], [7.998, 0.254, 3.74], [3.339, 5.645, 5.353], [0.537, 3.287, 5.986], [4.341, 2.391, 5.304], [4.503, 8.885, 7.431]]}}, "notes_on_the_results": {"known_limit": "The mean bond length averages each kind of bond's median length, by their numbers. So it isn't a true mean, and can't show a tail of long bonds. This method's moduli of metallic glasses are probably too high for r²SCAN, because DFT's stresses are taken along the ions' moves that a learned potential proposes. "}, "run_times": ["melt and quench on the learned potential PET-OMat-S 1.0 (with VASP's single points, to correct its pressure), 4 runs (100 atoms): 4,626 to 6,758 s each on 16 vCPUs (AMD EPYC).", "r²SCAN relaxation in VASP, 4 runs (100 atoms): 4,017 to 10,173 s each on 16 vCPUs (AMD EPYC, Intel Xeon).", "r²SCAN elastic constants in VASP, 3 runs (100 atoms): 1,833 to 11,169 s each on 60 vCPUs (AMD EPYC, Intel Xeon)."]}